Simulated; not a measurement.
{"formula": "Fe4RuRh15", "space_group": "P4/mmm", "property": "relaxed structure and formation energy", "method": {"name": "r²SCAN", "program": "dft", "known_error": "On magnetic metals in our tests, it missed measured formation enthalpies by 0.08 eV per atom and volumes by 2% on average. Its competing phases and elements may have used any of our builds. Put on one zero, their energies agreed within 0.13 meV per atom in nine of ten, but about one magnetic run in fifty ended in another state."}, "notes": ["A learned potential took the relaxation's first steps, and DFT finished it. No distortion of lower symmetry was looked for, except any that an order of spins or orbitals brings, so the crystal may be unstable against one.", "The hull is built from a list of measured and predicted phases of these elements, in the same method. Most of those were relaxed by a learned potential and then loosely by DFT, which in a few left the potential's cell as it was.", "In our tests the cohesive energies of 22 transition metals missed by 0.4 eV per atom on average, and a compound carries its elements' errors in proportion.", "The states at the Fermi level are averaged over about 0.1 eV.", "A label such as Fe1 counts that element's sites, in the structure's order.", "The formation energy is relative to ferromagnetic bcc Fe, hcp Ru and fcc Rh.", "Our list of phases has no other structure of this formula, so none was compared.", "r²SCAN puts the magnetic metals Cr, Fe and Co too low in energy beside many of their compounds, so one that has been made can seem unstable, most of all where that element is among its competing phases. In our tests, the formation energies of CoSb, Co₂P, Zr₂Co, HfCo₂, FeGe, FeSi and Cr₃Si lay about 0.1 to 0.2 eV per atom above measured ones, but those of Pt's alloys with Cr or Fe (CrPt₃, FePt, FePt₃ and Fe₃Pt) lay about as far below.", "r²SCAN can give a metal moments that are too large, or that the real one lacks, and can choose the wrong order."], "values": {"formation_energy_eV_per_atom": -0.08, "energy_above_hull_meV_per_atom": 19, "cohesive_energy_eV_per_atom": 5.41, "band_gap_eV": 0.0, "states_at_fermi_level_per_eV_per_atom": 0.85, "unenhanced_sommerfeld_coefficient_mJ_per_K2_per_mol_of_atoms": 2.0, "density_g_per_cm3": 11.48, "volume_Å3_per_atom": 13.51, "magnetic_order": "antiferromagnetic", "kind_of_order_is_decided_in_this_method": true, "net_moment_μB_per_formula_unit": 0.0, "dimensions_of_bonding": 3, "is_polar": false, "nearest_neighbours_Å": {"Fe–Rh": 2.64, "Rh–Rh": 2.67, "Ru–Rh": 2.67}, "neighbours": {"Fe1 and Fe2": "12 Rh at 2.64 to 2.72 Å [cuboctahedron]", "Ru": "12 Rh at 2.67 Å [cuboctahedron]", "Rh1": "8 Rh at 2.67 Å and 4 Ru at 2.67 Å [cuboctahedron]", "Rh2, Rh3, Rh4 and Rh6": "4 Fe at 2.64 to 2.67 Å and 8 Rh at 2.67 to 2.68 Å [cuboctahedron]", "Rh5": "2 Ru at 2.67 Å, 8 Rh (6 at 2.67 and 2 at 2.68 Å) and 2 Fe at 2.72 Å [cuboctahedron]"}, "shortest_distances_of_other_pairs_Å": {"Fe–Fe": 3.73, "Ru–Ru": 3.78, "Fe–Ru": 3.83}, "lowest_mixture_of_other_formulas": [{"formula": "FeRh7", "space_group": "Fm-3m", "share_of_atoms": 0.667, "formation_energy_eV_per_atom": -0.065, "structure_is_from": "Alexandria"}, {"formula": "FeRh", "space_group": "Pm-3m", "share_of_atoms": 0.233, "formation_energy_eV_per_atom": -0.235, "structure_is_from": "the Materials Project"}, {"formula": "RuRh", "space_group": "P-3m1", "share_of_atoms": 0.1, "formation_energy_eV_per_atom": -0.008, "structure_is_from": "Alexandria"}], "energy_above_that_mixture_meV_per_atom": 19}, "structure": {"cell": {"a": 3.782, "c": 18.892}, "sites": [["Fe", "2g", 0, 0, 0.2029], ["Fe", "2g", 0, 0, 0.4002], ["Ru", "1a", 0, 0, 0], ["Rh", "1c", 0.5, 0.5, 0], ["Rh", "2e", 0, 0.5, 0.5], ["Rh", "2h", 0.5, 0.5, 0.2003], ["Rh", "2h", 0.5, 0.5, 0.4], ["Rh", "4i", 0, 0.5, 0.0998], ["Rh", "4i", 0, 0.5, 0.3003]], "relaxed_in": "r²SCAN", "before_relaxation": {"source": "a calculated one from the Alexandria database", "space_group": "P4/mmm", "cell": {"a": 3.819, "c": 19.018}, "sites": [["Fe", "2g", 0, 0, 0.2025], ["Fe", "2g", 0, 0, 0.4004], ["Ru", "1a", 0, 0, 0], ["Rh", "1c", 0.5, 0.5, 0], ["Rh", "2e", 0, 0.5, 0.5], ["Rh", "2h", 0.5, 0.5, 0.2002], ["Rh", "2h", 0.5, 0.5, 0.4003], ["Rh", "4i", 0, 0.5, 0.1003], ["Rh", "4i", 0, 0.5, 0.3003]]}}, "run_times": {"relaxation_and_ground_state": ["The learned potential PET-OMat, first guess at the structure, which DFT may not use (20 atoms): 10 s on 4 vCPUs (AMD EPYC).", "r²SCAN single point (20 atoms, 36 k-points, spin-polarised): 2.0 min on 4 vCPUs (Intel Xeon).", "r²SCAN relaxation, 4 runs (spin-polarised): from 30 s (20 atoms, 144 k-points, 5 steps) to 2.1 min (40 atoms, 98 k-points, 5 steps) on 16 vCPUs (Intel Xeon), summing to 4.4 min.", "r²SCAN single point (20 atoms, 256 k-points, light settings): 45 s on 4 vCPUs (Intel Xeon).", "r²SCAN single point, 32 runs (spin-polarised): from 19 s (20 atoms, 256 k-points, light settings) to 2.4 min (40 atoms, 128 k-points, light settings) on 16 vCPUs, summing to 35 min.", "r²SCAN single point with band energies (40 atoms, 392 k-points, bands at 74 k-points, spin-polarised): 4.5 min on 16 vCPUs (Intel Xeon).", "Together these used 12 vCPU-hours."]}}